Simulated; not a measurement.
{"formula": "Ba5Ru3O12", "space_group": "Pnma", "property": "electric field gradients and quadrupole couplings", "method": {"name": "r²SCAN", "program": "dft", "known_error": "In our tests on 74 crystals, none a known magnet or with a U, 83 quadrupole couplings lay typically 10% from the measured ones, but small ones can be far off, and in four salts with nearly degenerate d orbitals Fe's Mössbauer splittings were mostly 1.6 to 3 times too large."}, "notes": ["The gradients are for atoms at rest. Vzz is the tensor's principal value of largest size. A coupling is the size of eQVzz/h, for the isotope's tabulated quadrupole moment Q (Stone, IAEA, INDC(NDS)-0833, 2021). A site's number counts its element's sites in the structure's order.", "The gradients are those of the magnetic state, whose order, uneven filling of the orbitals or slight distortion can give a site a gradient or an asymmetry that the structure's symmetry forbids. Where it makes a site's atoms differ, the largest is given. An NQR line leaves out the hyperfine field of that order, which would split it.", "The remaining notes are on the crystal's structure and ground state.", "r²SCAN can choose the wrong magnetic order, or give one to a crystal that really has none."], "caution": "The crystal's structure or ground state is in some doubt; see the notes after the results.", "structure": {"cell": {"a": 10.93, "b": 5.883, "c": 19.743}, "sites": [["Ba", "4c", 0.0255, 0.25, 0.0734], ["Ba", "4c", 0.0447, 0.25, 0.6763], ["Ba", "4c", 0.1841, 0.25, 0.8694], ["Ba", "4c", 0.1986, 0.25, 0.2453], ["Ba", "4c", 0.3873, 0.25, 0.0301], ["Ru", "4c", 0.1938, 0.25, 0.4301], ["Ru", "4c", 0.2838, 0.25, 0.5573], ["Ru", "4c", 0.3784, 0.25, 0.6727], ["O", "4c", 0.1086, 0.25, 0.5231], ["O", "4c", 0.2815, 0.25, 0.7522], ["O", "4c", 0.3089, 0.25, 0.3597], ["O", "4c", 0.4637, 0.25, 0.5802], ["O", "8d", 0.0177, 0.5205, 0.205], ["O", "8d", 0.0965, 0.0164, 0.3954], ["O", "8d", 0.1924, 0.5258, 0.9836], ["O", "8d", 0.2429, 0.5158, 0.1295]], "relaxed_in": "r²SCAN", "starting_structure": "a guess, made by putting other elements into another crystal's structure, and relaxing or resizing it with learned potentials"}, "values": {"sites": {"Ba1": {"Vzz_1e21_V_per_m2": 4.85, "asymmetry": 0.69, "isotope": "137Ba", "quadrupole_coupling_size_MHz": 27.7, "highest_NQR_line_MHz": 14.9}, "Ba2": {"Vzz_1e21_V_per_m2": 9.19, "asymmetry": 0.39, "isotope": "137Ba", "quadrupole_coupling_size_MHz": 52.5, "highest_NQR_line_MHz": 26.9}, "Ba3": {"Vzz_1e21_V_per_m2": -9.21, "asymmetry": 0.06, "isotope": "137Ba", "quadrupole_coupling_size_MHz": 52.5, "highest_NQR_line_MHz": 26.3}, "Ba4": {"Vzz_1e21_V_per_m2": 17.5, "asymmetry": 0.64, "isotope": "137Ba", "quadrupole_coupling_size_MHz": 99.8, "highest_NQR_line_MHz": 53.2}, "Ba5": {"Vzz_1e21_V_per_m2": 9.82, "asymmetry": 0.44, "isotope": "137Ba", "quadrupole_coupling_size_MHz": 56.1, "highest_NQR_line_MHz": 28.9}, "Ru1": {"Vzz_1e21_V_per_m2": -2.31, "asymmetry": 0.26, "isotope": "101Ru", "quadrupole_coupling_size_MHz": 25.7, "highest_NQR_line_MHz": 7.61}, "Ru2": {"Vzz_1e21_V_per_m2": 18.7, "asymmetry": 0.18, "isotope": "101Ru", "quadrupole_coupling_size_MHz": 208, "highest_NQR_line_MHz": 62.0}, "Ru3": {"Vzz_1e21_V_per_m2": -1.67, "asymmetry": 0.1, "isotope": "101Ru", "quadrupole_coupling_size_MHz": 18.6, "highest_NQR_line_MHz": 5.57}, "O1": {"Vzz_1e21_V_per_m2": -7.2, "asymmetry": 0.13, "Vzz_axis": "along b", "isotope": "17O", "quadrupole_coupling_size_MHz": 4.46, "highest_NQR_line_MHz": 1.33}, "O2": {"Vzz_1e21_V_per_m2": 6.16, "asymmetry": 0.24, "Vzz_axis": "towards a neighbouring Ru", "isotope": "17O", "quadrupole_coupling_size_MHz": 3.81, "highest_NQR_line_MHz": 1.13}, "O3": {"Vzz_1e21_V_per_m2": 6.76, "asymmetry": 0.28, "Vzz_axis": "towards a neighbouring Ru", "isotope": "17O", "quadrupole_coupling_size_MHz": 4.19, "highest_NQR_line_MHz": 1.24}, "O4": {"Vzz_1e21_V_per_m2": -7.34, "asymmetry": 0.26, "Vzz_axis": "along b", "isotope": "17O", "quadrupole_coupling_size_MHz": 4.54, "highest_NQR_line_MHz": 1.35}, "O5": {"Vzz_1e21_V_per_m2": 7.0, "asymmetry": 0.13, "Vzz_axis": "towards a neighbouring Ru", "isotope": "17O", "quadrupole_coupling_size_MHz": 4.34, "highest_NQR_line_MHz": 1.3}, "O6": {"Vzz_1e21_V_per_m2": 5.84, "asymmetry": 0.12, "Vzz_axis": "towards a neighbouring Ru", "isotope": "17O", "quadrupole_coupling_size_MHz": 3.62, "highest_NQR_line_MHz": 1.08}, "O7": {"Vzz_1e21_V_per_m2": -5.79, "asymmetry": 0.25, "Vzz_axis": "at 88° to its shortest bond (to Ru)", "isotope": "17O", "quadrupole_coupling_size_MHz": 3.58, "highest_NQR_line_MHz": 1.06}, "O8": {"Vzz_1e21_V_per_m2": -5.36, "asymmetry": 0.32, "Vzz_axis": "at 90° to its shortest bond (to Ru)", "isotope": "17O", "quadrupole_coupling_size_MHz": 3.32, "highest_NQR_line_MHz": 0.976}}}, "ground_state": {"method": "r²SCAN", "program": "dft", "energy_above_hull_meV_per_atom": 0, "magnetic_order": "antiferromagnetic"}, "notes_on_the_results": {"notes": ["By Löwdin's projections, O1's p orbital along the axis of Vzz holds 1.76 electrons, and the two across it 1.59 each on average; O4's p orbital along the axis of Vzz holds 1.76 electrons, and the two across it 1.58 each on average; O5's p orbital along the axis of Vzz holds 1.50 electrons, and the two across it 1.67 each on average. These counts move charge from anions to cations, so they compare only between sites with like neighbours, and to about 0.03 electron. In our tests an imbalance of under 0.2 electron followed the gradient poorly.", "The remaining notes are on the crystal's structure and ground state.", "Without a U, the gap in r²SCAN of a compound with moments on an open d shell can be several times too narrow.", "The ground state leaves out spin–orbit coupling, which is strong on Ru, and can change or remove the moments, and with them the order and any gap."]}, "run_times": {"this_property": ["r²SCAN single point with electric field gradients (80 atoms, 36 k-points, spin-polarised): 10 min on 16 vCPUs (AMD EPYC).", "r²SCAN single point (80 atoms, 36 k-points, spin-polarised): 12 min on 16 vCPUs (AMD EPYC).", "Together these used 5.9 vCPU-hours."]}}